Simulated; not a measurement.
{"formula": "Rb2CoPd2S4", "space_group": "Fmmm", "property": "magnetic ordering temperature, exchange couplings and magnons", "method": {"name": "r²SCAN+rVV10 fit to collinear orders' energies, with a classical Monte Carlo", "program": "The DFT code and UppASD 6.0.2", "known_error": "On insulators in our tests, it came within a quarter of the measured ordering temperature for 8 of 17, and was mostly too high."}, "notes": ["The couplings are from the energies of collinear orders, with the relaxed crystal held. 14 runs were made, in cells of up to 36 atoms. The k-meshes have 27 to 75 points.", "The magnons are from linear spin-wave theory without anisotropy.", "The Curie–Weiss temperature is much rougher than an ordering temperature, and can have the wrong sign where couplings compete.", "A coupling's neighbours are the number of such pairs that an atom of its first site has, on average.", "With the same couplings, quantum spins S would have mean-field and Curie–Weiss temperatures (S + 1)/S times as large as these classical ones.", "The remaining notes are on the crystal's structure and ground state.", "r²SCAN's large moments can open a gap in a chalcogenide or pnictide of Fe, Co or Ni that is really a metal, as FeSe is, though a real gap may also be over twice as wide.", "r²SCAN+rVV10 can choose the wrong magnetic order, or give one to a crystal that really has none."], "structure": {"cell": {"a": 6.238, "b": 10.057, "c": 13.486}, "sites": [["Rb", "8i", 0, 0, 0.34], ["Co", "4a", 0, 0, 0], ["Pd", "8e", 0.25, 0.25, 0], ["S", "16m", 0, 0.1606, 0.1124]], "relaxed_in": "r²SCAN+rVV10", "starting_structure": "a calculated one, made by putting other elements into a structure from the Materials Project or the Crystallography Open Database and relaxing it with the learned potential PET-OMat"}, "values": {"neel_temperature_K": 9.2, "mean_field_temperature_K": 14, "curie_weiss_temperature_K": -12, "model_keeps_the_order": true, "magnon_bandwidth_meV": 7.4, "fastest_magnon_speed_km_per_s": 5.1, "slowest_magnon_speed_km_per_s": 2.2, "mean_spins_with_what_they_induce_μB": {"Co": 1.0}, "chief_couplings": [{"pair": "Co–Co", "distance_Å": 5.92, "neighbours": 4, "spins": "opposed", "J_meV": -0.75}, {"pair": "Co–Co", "distance_Å": 6.24, "neighbours": 2, "spins": "parallel", "J_meV": 0.08}, {"pair": "Co–Co", "distance_Å": 7.43, "neighbours": 4, "spins": "parallel", "J_meV": 0.01}, {"pair": "Co–Co", "distance_Å": 8.41, "neighbours": 4, "spins": "opposed", "J_meV": -0.08}]}, "ground_state": {"method": "r²SCAN+rVV10", "program": "dft", "energy_above_hull_meV_per_atom": 21, "magnetic_order": "antiferromagnetic"}, "notes_on_the_results": {"notes": ["They are fitted to E = −Σ J e·e over pairs of unit vectors, so a positive J favours parallel spins. There are 4 couplings, out to 8.4 Å, which take in those of longer bonds. The fit misses the energies by 0.01 meV per spin, where those energies span 3.3 meV per spin.", "All of one atom's couplings add up to: Co +3.52 meV. In such a sum each counts as positive where it favours this order. In the model, parallel spins lie 3.3 meV per spin above this order, with the structure held.", "In the model this order is stable against every small turn, so no spiral, canting or other order lies lower."]}, "run_times": {"this_property": ["r²SCAN+rVV10 single point, 14 runs (spin-polarised): from 14 s (18 atoms, 75 k-points) to 1.9 min (36 atoms, 36 k-points) on 16 vCPUs (Intel Xeon), summing to 9.1 min.", "UppASD, classical Heisenberg Monte Carlo temperature scan with the model's ground state and spin waves (2 spins and 14 couplings per cell, supercells of some thousands of spins): 21 s on 16 vCPUs (AMD EPYC).", "Together these used 2.5 vCPU-hours."]}}